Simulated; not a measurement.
{"material": "amorphous SiO₂/largely crystalline HfO₂ with an oxide layer of 50% B and 50% Ba, at 10.9×10¹⁴ cations/cm²", "family": "thinner and thicker dipole layers between amorphous silica and largely crystalline hafnia", "design": {"dopant": "B", "codopant": "Ba", "share": 50, "cations": 12}, "added_cations_1e14_per_cm2": {"B": 5.44, "Ba": 5.44}, "method": "Learned potentials made this structure. NEP89 quenched the two films, and PET-MAD relaxed them, and then, with every mass set to 25 u, melted the middle of the stack at 5000 K, held it at 3200 K for 4.5 ps, cooled it to 1400 K in 9 ps and then to 100 K, and relaxed it. r²SCAN at 500 eV (PAW, Γ point, dipole correction) then relaxed it for up to 12 steps, towards 0.12 eV/Å. Atoms tagged 0 stayed where the potentials put them, and those tagged 2 moved as one body. The undoped stacks' and crystalline oxides' values were calculated beforehand in the DFT code, with the same PAW files. A threshold shift is the vacuum step of a blank, which is the same stack with a layer of HfO₂, less this stack's. The blank's layer has as many cations as this one. What HSE06 adds to the blank is taken from a blank with eight. No cell was tested for whether bonds still join the silica to the hafnia.", "check_against_measurements": "At this dose the method failed its check. With La, Al and Y, mean shifts from the blank were 0.37 V off, where predicting no shift gives 0.29, though the three came out in the measured order. From the stack with no layer, which wasn't the check's zero, they were 0.20 V off. The measured values were interpolated or scaled from other doses, and the other elements and quantities are unchecked at this one. No measured shift was compared for B. No measured shift was compared for Ba.", "limits": "There is no silicon channel, gate metal or fixed charge, and the layer was put at the interface by hand. The potentials have no explicit long-range electrostatics. PET-MAD's energies favour large dipoles more than r²SCAN's do, so it probably exaggerates differences between layers. The slab's free faces can set its gap. The melt's height is fixed by an assumed volume for each oxide, which the added thickness mostly repeats.", "note": "This is one small glass. Its step scatters from glass to glass by 0.6 to 1.2 V, depending on the layer, so only the mean of many is a prediction. A state's shares are as the DFT code divides it among the atoms, and another division would give other shares.", "zero_of_the_shifts": "The blank only adds HfO₂ to HfO₂, which should shift nothing, yet its vacuum step lies 0.41 ± 0.05 V from that of the stack with no layer, for an unknown cause. So the zero of these shifts is unsure by about that much, and those from the blank were mostly more negative than the measured ones.", "threshold_shift_of_all_cells_V": {"mean": -1.171, "standard_error": 0.091, "cells": 126, "mean_from_the_stack_with_no_layer": -0.758}, "r2SCAN": {"vacuum_step_hafnia_less_silica_eV": -1.056, "slab_gap_eV": 3.859, "highest_filled_state_shares": {"O": 0.94, "Si": 0.05, "Hf": 0.0, "Ba": 0.01, "B": 0.0}, "lowest_empty_state_shares": {"O": 0.4, "Si": 0.0, "Hf": 0.6, "Ba": 0.0, "B": 0.0}, "threshold_shift_V": -0.79, "largest_force_left_eV_per_angstrom": 0.107, "dopants": {"B": {"effective_coordination_number": 2.91, "oxygen_bond_angstrom": 1.372, "share_of_its_oxygens_on_Si": 0.24, "share_of_its_oxygens_on_Hf": 0.47}, "Ba": {"effective_coordination_number": 5.55, "oxygen_bond_angstrom": 2.694, "share_of_its_oxygens_on_Si": 0.35, "share_of_its_oxygens_on_Hf": 0.46}}, "Si_O_Si_bridges": 44, "oxygens_on_one_Si": 8, "O_O_bonds": 0}, "structure_from_the_learned_potentials": {"cell_angstrom": [10.5, 10.5, 31.0], "elements": "O O Si O O O O Si Si O O Si O O O Si O O Si Si Si O O Si O O O Si O O Si Si O O O O O Si Si O O O Si Si O O Si O O Si O O O O O O O O O Si O Si Si O O O O Si Si O O Si O Hf O Hf O Hf Hf O O Hf Hf O O O O Hf O O O O O O O Hf O Hf O Hf O Hf O O Hf O O Hf O O O Hf O Hf O O O O O Hf O O O Hf O O O O Hf Hf O Hf Hf Hf O O O Hf O O O O O Hf Ba O Ba B O Ba O B O O Ba O O Ba B Ba O O O B O O B O O B O", "tags": "011101000101001110010010000011001100010010101110111010100001101011110111112211121121222211222112111112122111222222221111121112121221121222211222111111111111111111111111111", "positions_angstrom": [[2.293, 9.936, 7.452], [7.892, 0.517, 10.127], [6.239, 5.752, 14.004], [3.152, 4.615, 11.431], [10.026, 10.475, 7.657], [9.788, 6.017, 12.608], [7.614, 9.796, 6.348], [3.198, 8.731, 6.857], [0.568, 2.601, 8.925], [3.435, 0.824, 12.386], [9.346, 1.275, 5.56], [3.013, 9.739, 12.754], [1.461, 1.271, 8.932], [9.196, 4.045, 5.691], [5.414, 2.61, 12.124], [6.677, 6.051, 10.026], [5.653, 7.03, 10.822], [6.15, 9.936, 8.504], [1.002, 10.329, 8.351], [6.714, 3.564, 11.855], [3.392, 6.002, 7.734], [3.493, 7.612, 8.01], [6.879, 4.577, 13.107], [0.441, 7.893, 6.057], [5.853, 1.203, 6.542], [0.282, 7.858, 7.699], [1.754, 5.787, 7.8], [6.083, 5.442, 6.999], [10.042, 4.933, 15.163], [5.308, 0.352, 10.791], [0.398, 6.431, 8.509], [9.341, 2.633, 6.481], [6.567, 4.494, 10.529], [3.645, 2.41, 10.166], [2.081, 8.043, 5.785], [0.166, 2.857, 7.383], [4.703, 9.292, 6.376], [3.07, 3.977, 10.004], [6.062, 10.117, 6.887], [10.09, 9.16, 5.476], [4.918, 6.443, 13.3], [6.029, 2.026, 9.003], [5.093, 7.671, 12.188], [9.2, 10.286, 6.252], [0.808, 9.491, 9.744], [1.499, 3.759, 9.521], [0.253, 9.652, 11.23], [9.614, 5.577, 7.913], [9.938, 0.546, 11.615], [4.408, 1.596, 11.312], [9.736, 2.472, 9.84], [6.267, 6.156, 8.442], [7.271, 7.001, 14.253], [4.55, 5.86, 6.532], [1.426, 9.617, 12.346], [10.116, 6.56, 5.545], [7.469, 5.895, 6.226], [5.995, 3.833, 7.003], [8.076, 2.392, 7.46], [6.368, 0.556, 9.615], [3.286, 9.486, 14.29], [9.087, 5.544, 6.337], [8.89, 1.563, 10.845], [3.85, 4.76, 8.703], [9.727, 8.437, 11.584], [10.235, 7.502, 14.86], [8.18, 6.544, 10.47], [9.597, 6.83, 11.221], [6.465, 2.39, 7.485], [8.02, 2.562, 11.794], [0.27, 6.538, 10.105], [0.092, 6.134, 14.09], [6.404, 4.492, 21.841], [8.286, 1.197, 21.052], [4.645, 0.562, 23.515], [8.137, 1.823, 25.094], [7.4, 9.314, 14.86], [1.349, 5.892, 21.378], [2.719, 4.248, 18.284], [6.383, 2.974, 25.522], [6.235, 6.875, 21.225], [6.677, 8.537, 20.254], [9.883, 4.409, 23.991], [2.902, 1.84, 20.976], [4.644, 5.811, 23.509], [9.89, 0.533, 25.468], [1.133, 0.567, 23.51], [4.639, 7.071, 25.091], [8.132, 10.061, 19.94], [9.749, 4.236, 17.417], [9.892, 8.224, 25.521], [8.14, 8.539, 23.707], [4.641, 8.538, 23.702], [9.952, 10.137, 21.815], [8.539, 2.212, 19.355], [4.637, 1.823, 25.094], [10.181, 2.251, 21.203], [4.611, 5.582, 21.334], [1.223, 10.364, 19.794], [9.99, 3.642, 19.399], [4.09, 10.437, 19.62], [1.134, 1.824, 25.092], [8.345, 4.908, 19.59], [1.134, 3.291, 23.701], [1.136, 7.074, 25.087], [2.891, 9.844, 21.876], [2.067, 8.421, 18.175], [2.677, 1.189, 18.748], [6.393, 0.533, 25.465], [4.636, 3.285, 23.699], [2.886, 5.782, 25.453], [9.889, 9.661, 23.994], [8.132, 5.817, 23.51], [2.885, 4.404, 23.988], [8.134, 3.29, 23.703], [1.128, 5.814, 23.507], [1.457, 4.726, 16.644], [2.858, 4.614, 21.94], [8.549, 7.585, 20.591], [9.938, 8.962, 20.111], [1.267, 2.64, 18.685], [2.887, 8.221, 25.519], [6.054, 9.717, 21.772], [4.636, 0.753, 21.405], [9.947, 4.984, 21.762], [6.387, 5.782, 25.467], [4.741, 8.061, 19.257], [6.387, 8.223, 25.524], [2.862, 8.678, 20.096], [6.392, 9.657, 23.996], [8.145, 0.566, 23.512], [1.17, 0.98, 21.519], [8.013, 5.72, 21.348], [6.385, 4.408, 23.993], [0.916, 7.78, 20.727], [9.884, 2.975, 25.521], [2.887, 0.532, 25.461], [8.138, 7.071, 25.095], [2.886, 2.973, 25.519], [6.771, 8.239, 18.216], [3.204, 7.05, 21.218], [1.139, 8.541, 23.697], [9.883, 5.783, 25.463], [2.89, 9.657, 23.994], [2.53, 3.565, 13.693], [4.832, 8.548, 16.836], [6.302, 3.377, 18.79], [0.121, 4.583, 16.418], [4.029, 4.928, 16.814], [9.85, 9.971, 14.361], [1.228, 1.096, 15.087], [1.661, 0.35, 16.083], [6.323, 1.757, 20.98], [1.197, 5.025, 19.59], [2.884, 7.269, 15.694], [0.895, 9.69, 16.485], [3.785, 8.57, 11.892], [8.458, 6.853, 16.773], [4.833, 4.334, 15.883], [5.051, 0.326, 15.513], [2.772, 0.553, 16.868], [1.641, 5.896, 13.858], [3.908, 2.612, 18.289], [0.91, 8.893, 17.631], [4.71, 3.13, 15.33], [10.17, 8.554, 18.125], [6.958, 8.376, 14.039], [5.918, 5.224, 15.492], [4.218, 4.93, 19.536], [5.382, 8.274, 18.002], [6.173, 8.665, 12.927]]}, "structure_after_r2SCAN": {"cell_angstrom": [10.5, 10.5, 31.0], "elements": "O O Si O O O O Si Si O O Si O O O Si O O Si Si Si O O Si O O O Si O O Si Si O O O O O Si Si O O O Si Si O O Si O O Si O O O O O O O O O Si O Si Si O O O O Si Si O O Si O Hf O Hf O Hf Hf O O Hf Hf O O O O Hf O O O O O O O Hf O Hf O Hf O Hf O O Hf O O Hf O O O Hf O Hf O O O O O Hf O O O Hf O O O O Hf Hf O Hf Hf Hf O O O Hf O O O O O Hf Ba O Ba B O Ba O B O O Ba O O Ba B Ba O O O B O O B O O B O", "tags": "011101000101001110010010000011001100010010101110111010100001101011110111112211121121222211222112111112122111222222221111121112121221121222211222111111111111111111111111111", "positions_angstrom": [[2.293, 9.936, 7.452], [7.869, 0.552, 10.14], [6.191, 5.836, 14.006], [3.148, 4.699, 11.395], [10.026, 10.475, 7.657], [9.668, 6.211, 12.579], [7.614, 9.796, 6.348], [3.198, 8.731, 6.857], [0.568, 2.601, 8.925], [3.368, 0.882, 12.316], [9.346, 1.275, 5.56], [2.924, 9.822, 12.714], [1.461, 1.271, 8.932], [9.196, 4.045, 5.691], [5.408, 2.631, 12.134], [6.617, 6.092, 10.032], [5.554, 7.054, 10.794], [6.15, 9.936, 8.504], [1.002, 10.329, 8.351], [6.682, 3.622, 11.877], [3.392, 6.002, 7.734], [3.493, 7.612, 8.01], [6.83, 4.628, 13.137], [0.441, 7.893, 6.057], [5.853, 1.203, 6.542], [0.282, 7.858, 7.699], [1.754, 5.787, 7.8], [6.083, 5.442, 6.999], [9.891, 5.289, 15.086], [5.28, 0.383, 10.789], [0.398, 6.431, 8.509], [9.341, 2.633, 6.481], [6.538, 4.54, 10.548], [3.66, 2.464, 10.147], [2.081, 8.043, 5.785], [0.166, 2.857, 7.383], [4.703, 9.292, 6.376], [3.063, 4.009, 9.997], [6.062, 10.117, 6.887], [10.09, 9.16, 5.476], [4.861, 6.494, 13.289], [6.029, 2.026, 9.003], [4.999, 7.708, 12.161], [9.2, 10.286, 6.252], [0.818, 9.498, 9.734], [1.491, 3.764, 9.527], [0.205, 9.718, 11.189], [9.614, 5.577, 7.913], [9.941, 0.645, 11.558], [4.391, 1.643, 11.303], [9.704, 2.527, 9.801], [6.267, 6.156, 8.442], [7.208, 7.104, 14.195], [4.55, 5.86, 6.532], [1.34, 9.672, 12.331], [10.116, 6.56, 5.545], [7.469, 5.895, 6.226], [5.995, 3.833, 7.003], [8.076, 2.392, 7.46], [6.349, 0.56, 9.62], [3.169, 9.682, 14.262], [9.087, 5.544, 6.337], [8.856, 1.634, 10.816], [3.85, 4.76, 8.703], [9.612, 8.56, 11.476], [10.154, 7.854, 14.766], [8.103, 6.636, 10.425], [9.513, 6.948, 11.16], [6.465, 2.39, 7.485], [8.005, 2.629, 11.79], [0.215, 6.582, 10.096], [-0.018, 6.456, 14.025], [6.186, 5.198, 21.65], [8.042, 1.848, 20.91], [4.424, 1.273, 23.334], [7.916, 2.535, 24.912], [7.307, 9.42, 14.778], [1.139, 6.589, 21.214], [2.521, 4.825, 18.211], [6.162, 3.686, 25.341], [6.03, 7.586, 21.085], [6.48, 9.233, 20.104], [9.662, 5.121, 23.81], [2.689, 2.529, 20.876], [4.424, 6.523, 23.328], [9.669, 1.245, 25.287], [0.913, 1.279, 23.329], [4.418, 7.783, 24.91], [7.924, 10.748, 19.734], [9.542, 4.768, 17.36], [9.672, 8.936, 25.34], [7.92, 9.251, 23.526], [4.421, 9.25, 23.521], [9.728, 10.81, 21.64], [8.308, 2.904, 19.252], [4.417, 2.535, 24.913], [9.946, 2.914, 21.09], [4.405, 6.288, 21.158], [1.012, 11.022, 19.616], [9.782, 4.312, 19.369], [3.864, 11.099, 19.462], [0.914, 2.536, 24.911], [8.142, 5.624, 19.422], [0.913, 4.003, 23.52], [0.915, 7.786, 24.906], [2.66, 10.533, 21.705], [1.876, 9.058, 18.029], [2.456, 1.78, 18.523], [6.173, 1.245, 25.284], [4.416, 3.997, 23.518], [2.666, 6.493, 25.272], [9.669, 10.373, 23.813], [7.912, 6.529, 23.329], [2.665, 5.116, 23.807], [7.914, 4.002, 23.522], [0.908, 6.526, 23.326], [1.253, 5.285, 16.611], [2.654, 5.314, 21.758], [8.345, 8.29, 20.453], [9.729, 9.652, 19.926], [1.073, 3.252, 18.624], [2.666, 8.933, 25.338], [5.874, 10.442, 21.61], [4.411, 1.465, 21.23], [9.731, 5.637, 21.573], [6.167, 6.494, 25.286], [4.545, 8.735, 19.142], [6.166, 8.935, 25.343], [2.647, 9.35, 19.946], [6.172, 10.369, 23.815], [7.924, 1.278, 23.331], [0.963, 1.657, 21.339], [7.797, 6.432, 21.179], [6.165, 5.12, 23.812], [0.69, 8.459, 20.551], [9.664, 3.687, 25.34], [2.666, 1.244, 25.28], [7.918, 7.783, 24.914], [2.665, 3.685, 25.338], [6.586, 8.788, 18.088], [2.978, 7.738, 21.072], [0.918, 9.253, 23.516], [9.663, 6.495, 25.282], [2.669, 10.369, 23.813], [2.312, 3.828, 13.655], [4.642, 8.968, 16.696], [6.127, 4.102, 18.621], [-0.071, 5.063, 16.369], [3.83, 5.285, 16.625], [9.684, 10.301, 14.233], [1.103, 1.544, 14.761], [1.518, 0.889, 15.826], [6.092, 2.461, 20.815], [0.993, 5.683, 19.451], [2.668, 7.607, 15.683], [0.738, 10.272, 16.296], [3.686, 8.613, 11.897], [8.319, 7.348, 16.714], [4.657, 4.594, 15.789], [4.943, 0.622, 15.306], [2.594, 1.198, 16.628], [1.534, 6.221, 13.786], [3.727, 3.206, 18.292], [0.724, 9.506, 17.458], [4.481, 3.405, 15.226], [9.977, 9.193, 17.942], [6.876, 8.469, 13.962], [5.882, 5.348, 15.514], [4.025, 5.665, 19.342], [5.198, 8.811, 17.881], [6.086, 8.73, 12.852]]}, "run_times": ["melt and quench of 2 cells with the learned potential PET-MAD, 64 runs (171 atoms): 2,115 to 7,243 s each on 4 vCPUs (AMD EPYC, Intel Xeon).", "r²SCAN relaxation, 126 runs (171 atoms): 145 to 894 s each on 16 vCPUs (AMD EPYC, Intel Xeon).", "HSE06 single point, 4 runs (171 atoms): 556 to 896 s each on 16 vCPUs (AMD EPYC, Intel Xeon)."]}